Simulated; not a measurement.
{"title": "A matched pair for the selective deposition of HfO₂: Hf(NMe₂)₄, with SiMe₃(NMe₂) as the inhibitor, on W(110) and on GaN", "precursor": "Hf(NMe₂)₄ [tetrakis(dimethylamido)hafnium]", "inhibitor": "SiMe₃(NMe₂) [(dimethylamino)trimethylsilane]", "co-reactant": "H₂O [water]", "series": ["Selective deposition: Hf(NMe₂)₄ [tetrakis(dimethylamido)hafnium], after SiMe₃(NMe₂) [(dimethylamino)trimethylsilane], on two surfaces. The first is bare W(110), and the second is each member in turn"], "method": "Plane-wave PAW DFT, on periodic slabs. Learned potentials quenched any glass and proposed the poses and paths, and r²SCAN+rVV10 refined the lowest, so it gives the structures, bond lengths and charges. The other functionals' energies are single points on those structures, with hybrids only where the slab has a gap. A lower pose or path may exist, and only a few sorts of first reaction were searched. On a layer those were up to three sorts at what is left of the surface, and one attack on the inhibitor.", "known_errors": "Such calculations failed our test of whether they predict a measured selectivity. A kinetic rule, which we fixed beforehand, turned their energies into a call of growth on one surface, on the other, or with no selectivity. It was right for 22 of 50 published cases (44%), where always saying “no selectivity” is right for 25. Of the 25 selective cases it got 6 and had 3 backwards, and it called 9 of the other 25 selective. Where all the functionals agreed it was right for 19 of 38. On 24 further cases it got 11, as does that same guess. This tests the slabs, the energies and that rule together, and says nothing of any one energy's accuracy. The simpler comparisons of rates that are given here weren't tested themselves, and neither they nor the methods' agreement should be read as a forecast of whether or where a film grows. Each surface is one small, ideal patch, which is taken to stay as it is. A rate is that of the most reactive site that was found, however scarce, so a face with few such sites can seem as reactive as one with many. Steps, grain boundaries, dirt, later reactions, the precursor's decomposition in the gas and the growth of nuclei are left out, so a ratio of first steps' rates isn't a film's selectivity. This method's transition states missed our check against measurements: r²SCAN+rVV10 put 18 of 19, mostly of small molecules on silicon and metals, lower against the gas than experiments do, and was off by 0.38 eV on average (76% of their mean size, or 3.7 decades in a rate at 250 °C), and rev-vdW-DF2 by 0.30 eV (59%). A second check judged r²SCAN+rVV10's mean errors by pass marks that we fixed beforehand. Its measurements are mostly of small molecules, and its desorptions mostly of weakly bound ones, near 200 K. The 55 free-energy barriers to desorption from metals were 22% off, mostly too high, which passes, but is no better than guessing one value for all (rev-vdW-DF2 was 30% off, mostly too low, and misses). Without Au and Ag r²SCAN+rVV10's error is 32%, which would miss. The 31 on bare oxides and graphite were 18% off, which passes (rev-vdW-DF2 was 29% off, and misses). The 20 prefactors of desorption were 1.5 decades off, mostly too high, which only just passes, but is no better than guessing one value for all. The 16 free-energy barriers to a first reaction on metals were 26% off, mostly too low, which misses (rev-vdW-DF2 was 26% off, mostly too low, and misses). The 14 free-energy barriers to a layer's decomposition on metals were 51% off, mostly too high, which misses, and is no better than guessing one value for all (rev-vdW-DF2 was 50% off, and misses). The worst was four times too high, in a perfect layer that left its fragments no free site, and 3 more layers gave no value. The 10 chances that a precursor reacts at a collision were 4.2 decades off, too high in 8, which misses, and is no better than guessing one value for all (rev-vdW-DF2 was 4.0 decades off, too high in 8, and misses). About half of those references are our estimates from the dose that saturates a face, whereas the calculation is for its best site. The 12 chances that H₂ or CH₄ reacts at a collision with a metal were 1.6 decades off, too high in 12, which passes (rev-vdW-DF2 was 1.0 decades off, too high in 10, and passes). The 43 full layers' densities were 27% off, which misses. On metals the outcome was right for 42 of 43 molecules that react on heating, and 18 of 27 that leave whole, which misses. Another 5 of its slowest cases hadn't ended. No rate was checked for a precursor of Mo, Ru or Hf, on a native oxide, or for any precursor on a layer. The GaN slab isn't in its lowest form. The values here count from the slab as it was prepared, unless they say otherwise.", "definitions": "Energies are electronic ones, in eV, with no zero-point term. A binding energy, a top and a reaction energy count from the surface and the molecule apart, and are negative where they lie lower. A reaction's top is its highest saddle, or what stands in for one, and its products may lie higher still. Its barrier is that top above the whole molecule's bound state, as it's given. No barrier was searched between that state and the gas or a path's start, so the desorption barrier is taken as the binding's size. A reaction's values are those of the site where its path was followed, and its product may lie lower at another. A table of the fastest reaction's rates takes each method's own fastest at each temperature. But on a layer each reaction's way in from the gas was followed too, and gives the top where it's the harder step. A layer's loss counts from the intact layer, with any co-reactant apart. It's that of one of the better-held molecules, so a weaker one may go sooner, and the last ones later. A method that has no value for it is given r²SCAN+rVV10's in the fates. Those and the uptakes are a freshly dosed layer's, before any co-reactant. A star marks what is bound to the surface, and ·H a molecule or ligand that has taken up a hydrogen.", "rates": {"about": "Rates are by transition-state theory, from each named method's energies on r²SCAN+rVV10's structures, with a value for each temperature. The spread is the range of the methods' logarithms. rev-vdW-DF2 and optB88-vdW are close kin, so their agreement shows little. Gases are ideal, with their translation, rigid rotation, symmetry number and spin. Calculated vibrations are r²SCAN+rVV10's harmonic ones, of the whole molecule and of the surface's light atoms that it engages. A small imaginary one counts as real, and any under 50 cm⁻¹ is raised to that. Estimated vibrations come from a rule of ours, which turns a gas's rigid motions into soft vibrations and is fitted to calculated ones, so their prefactors are only typical ones. On 919 calculated states, most of them outside that fit, it misses the free energy's thermal part by 12% on average (about 13-fold in a rate at 280 °C), and by far more with bulky ligands, so it's shifted to match a like calculated state where there is one. For a bulky precursor that is bonded or reacting on an insulator's layer, that shift instead comes from fits of ours to how tightly its structure is held, made on about 4,000 calculated states. With each face left out in turn, they miss those states' thermal part by 5% on average (about threefold in a rate at 250 °C). They're less sure in the most crowded states, and at a top that is no saddle. On a conductor's layer the same fits are used, and are less sure, since they were made on insulators. They're corrected there by half of their mean miss on the clean face, for that precursor or else for others. Every site is taken to cover 0.2 nm², to match the calculated one, to ignore its neighbours and to trap each molecule that strikes it while it's empty. Desorption follows from that by detailed balance. “At once” marks a constant over kT/h, about 10¹³ s⁻¹, where this theory fails and no spread is given. A reaction's rate is how fast an unreacted site is converted for good, if that were its only reaction. A product can fall back until its by-product leaves, or until a further step uses it up, which is assumed to take a second. Only the time that a site spends unreacted is counted, so a rate can exceed that step's. A reaction with no barrier, whose product lies below the bound molecule, is taken straight from the gas, with no wait as that molecule, so its rate is an upper limit. A layer's group that leaves as a molecule counts as lost only once it's in the gas. An H atom that splits off an arriving molecule on a metal is assumed not to return. The rate includes the wait for a molecule, so it can't exceed the collisions, and methods that all reach that limit may still differ on the barrier. Tunnelling, other conformers and a weakly bound molecule's free gliding are left out, so the spread isn't the whole error. These are single steps on an ideal face, and not rates of growth.", "celsius": [150, 250, 350], "pressures_Pa": {"precursor": 10, "inhibitor": 100, "co-reactant": 100}}, "surfaces": {"W(110)": {"is": "bare W(110)", "work_function_eV": {"r²SCAN+rVV10": 4.99}}, "GaN": {"is": "GaN(0001), with OH on three in four of the top Ga atoms and H₂O on the rest", "note": "The slab is undoped, so the field of the crystal's spontaneous polarisation isn't screened by carriers.", "slab's_band_edges_from_the_vacuum_eV": {"r²SCAN+rVV10": {"highest_filled": -6.6, "lowest_empty": -3.56}, "HSE06-D3(BJ)": {"highest_filled": -7.2, "lowest_empty": -3.44}}}}, "precursor_on_the_clean_surfaces": {"W(110)": {"cell": "1.13 nm², 64 atoms before the gas, 3×3 k-points and 510 eV", "whole_molecule": {"held_by": "3 bonds between its Hf and the face's W and 3 bonds between its N and the face's W", "shortest_distances_Å": {"its Hf to the face's W": 2.97, "its N to the face's W": 2.3}, "its_most_stretched_bond": "Hf–N, by 7%", "bader_charge_of_the_bound_molecule_e": -0.37, "binding_energy_eV": {"r²SCAN+rVV10": -4.02, "rev-vdW-DF2": -3.41, "optB88-vdW": -3.36, "spread": "0.66 eV (16%)"}, "vibrations": "calculated", "desorption": {"log10_prefactor_per_second_at_250_C": 23.8, "log10_rate_constant_per_second": {"r²SCAN+rVV10": [-23.7, -14.6, -8.5], "rev-vdW-DF2": [-16.6, -8.8, -3.6], "optB88-vdW": [-15.9, -8.3, -3.2], "spread": [7.8, 6.3, 5.3]}}}, "fastest_reaction_by_r²SCAN+rVV10_at_250_C": {"equation": "Hf(NMe₂)₄ → C₈H₂₃HfN₄* + H*, by C–H scission", "sort": "scission of one of its C–H bonds", "lengths_at_its_top_Å": {"C–H, parting": 1.48}, "bader_charge_of_the_gas's_atoms_at_its_end_e": -1.24, "barrier_eV": {"r²SCAN+rVV10": 0.4, "rev-vdW-DF2": 0.37, "optB88-vdW": 0.44, "spread": "0.07 eV (18%)"}, "vibrations": "calculated", "log10_prefactor_per_second_at_250_C": 13.2}, "log10_rate_of_the_fastest_reaction_per_site_per_second": {"r²SCAN+rVV10": [4.1, 4.1, 4.0], "rev-vdW-DF2": [4.1, 4.1, 4.0], "optB88-vdW": [4.1, 4.1, 4.0], "spread": [0.0, 0.0, 0.0]}, "other_reactions": [{"equation": "Hf(NMe₂)₄ → Hf(NMe₂)₃* + NMe₂*", "doubts": ["Some of these results are doubtful; see the notes after them."], "notes_on_the_results": {"doubts": ["At 250 °C its product mostly falls back.", "One of its bonds parts where no saddle was located, so its saddle is that of another stage."]}}]}, "GaN": {"cell": "1.05 nm², 132 atoms before the gas, 2×2 k-points and 540 eV", "doubts": ["Some of these results are doubtful; see the notes after them."], "whole_molecule": {"held_by": "1 bond between its Hf and the face's O and 3 hydrogen bonds between its N and the face's H", "shortest_distances_Å": {"its Hf to the face's O": 2.45, "its N to the face's H": 1.65}, "its_most_stretched_bond": "Hf–N, by 4%", "bader_charge_of_the_bound_molecule_e": 0.14, "binding_energy_eV": {"r²SCAN+rVV10": -1.1, "rev-vdW-DF2": -0.78, "optB88-vdW": -1.16, "HSE06-D3(BJ)": -1.0, "spread": "0.38 eV (35%)"}, "vibrations": "calculated", "desorption": {"log10_prefactor_per_second_at_250_C": 22.8, "log10_rate_constant_per_second": {"r²SCAN+rVV10": [10.6, 13.0, "at once"], "rev-vdW-DF2": ["at once", "at once", "at once"], "optB88-vdW": [10.0, 12.4, "at once"], "HSE06-D3(BJ)": [11.8, "at once", "at once"]}}}, "fastest_reaction_by_r²SCAN+rVV10_at_250_C": {"equation": "O–H* + Hf(NMe₂)₄ → O–Hf(NMe₂)₃* + HNMe₂, with further changes of bonds", "doubts": ["Some of these results are doubtful; see the notes after them."], "sort": "exchange of its NMe₂ with the face's O–H", "lengths_at_its_top_Å": {"O–H, parting": 1.17, "H–N, forming": 1.39, "Hf–O, forming": 2.32}, "barrier_eV": {"r²SCAN+rVV10": 0.29, "rev-vdW-DF2": 0.29, "optB88-vdW": 0.31, "HSE06-D3(BJ)": 0.31, "spread": "0.02 eV (7%)"}, "top_eV": {"r²SCAN+rVV10": -0.8, "rev-vdW-DF2": -0.49, "optB88-vdW": -0.84, "HSE06-D3(BJ)": -0.69, "spread": "0.35 eV (44%)"}, "reaction_energy_with_the_by_product_in_the_gas_eV": {"r²SCAN+rVV10": -4.04, "rev-vdW-DF2": -3.57, "optB88-vdW": -3.93, "HSE06-D3(BJ)": -4.02, "spread": "0.47 eV (12%)"}, "the_same_with_the_product_settled_to_a_lower_form_which_the_rates_do_not_use_eV": {"r²SCAN+rVV10": -4.3, "rev-vdW-DF2": -3.81, "optB88-vdW": -4.18, "HSE06-D3(BJ)": -4.27, "spread": "0.49 eV (11%)"}, "desorption_barrier_of_the_by_product_eV": "The products lie under 0.1 eV higher apart than where the path ended, which may be a strained state.", "vibrations": "calculated", "log10_prefactor_per_second_at_250_C": 12.7, "notes_on_the_results": {"doubts": ["Another proposed path, which might be lower, came to nothing in DFT.", "Bonds other than its own changed too, and the energies include that."]}}, "log10_rate_of_the_fastest_reaction_per_site_per_second": {"r²SCAN+rVV10": [3.3, 1.5, 0.3], "rev-vdW-DF2": [-0.4, -1.5, -2.3], "optB88-vdW": [3.6, 1.9, 0.6], "HSE06-D3(BJ)": [2.0, 0.4, -0.6], "spread": [4.0, 3.4, 2.9]}, "notes_on_the_results": {"doubts": ["The search for poses also met a reacted state (Hf(NMe₂)₄ → HfC₈H₂₄N₄(H₂)*, with what it took from the face in brackets) at about -3.1 eV in r²SCAN+rVV10, below the bound molecule and every product on the surface that is given. No path to it is given, so the molecule may be held more firmly than these values and rates suggest."]}}}, "inhibitor_on_the_clean_surfaces": {"W(110)": {"cell": "1.13 nm², 64 atoms before the gas, 3×3 k-points and 510 eV", "whole_molecule": {"held_by": "1 bond between its N and the face's W", "shortest_distances_Å": {"its N to the face's W": 2.41}, "its_most_stretched_bond": "Si–N, by 6%", "bader_charge_of_the_bound_molecule_e": -0.08, "binding_energy_eV": {"r²SCAN+rVV10": -1.38, "rev-vdW-DF2": -1.11, "optB88-vdW": -1.14, "spread": "0.27 eV (20%)"}, "vibrations": "calculated", "desorption": {"log10_prefactor_per_second_at_250_C": 19.1, "log10_rate_constant_per_second": {"r²SCAN+rVV10": [3.1, 6.2, 8.3], "rev-vdW-DF2": [6.4, 8.8, 10.5], "optB88-vdW": [6.1, 8.6, 10.2], "spread": [3.3, 2.6, 2.2]}}}, "fastest_reaction_by_r²SCAN+rVV10_at_250_C": {"equation": "SiMe₃(NMe₂) → C₅H₁₄NSi* + H*, by C–H scission", "doubts": ["Some of these results are doubtful; see the notes after them."], "sort": "scission of one of its C–H bonds", "lengths_at_its_top_Å": {"C–H, parting": 1.39}, "bader_charge_of_the_gas's_atoms_at_its_end_e": -1.13, "barrier_eV": {"r²SCAN+rVV10": 0.32, "rev-vdW-DF2": 0.34, "optB88-vdW": 0.43, "spread": "0.11 eV (34%)"}, "vibrations": "calculated", "log10_prefactor_per_second_at_250_C": 12.1, "notes_on_the_results": {"doubts": ["Its reaction energy is that of a lower form of the product, to which no way was calculated."]}}, "log10_rate_of_the_fastest_reaction_per_site_per_second": {"r²SCAN+rVV10": [5.4, 5.3, 5.3], "rev-vdW-DF2": [5.4, 5.3, 4.8], "optB88-vdW": [5.4, 5.2, 4.4], "spread": [0.0, 0.1, 0.9]}, "other_reactions": [{"equation": "SiMe₃(NMe₂) → SiMe₃* + NMe₂*", "doubts": ["Some of these results are doubtful; see the notes after them."], "notes_on_the_results": {"doubts": ["No path was found.", "On its path the molecule comes near its periodic image, so the values include that contact."]}}]}, "GaN": {"cell": "1.05 nm², 132 atoms before the gas, 2×2 k-points and 540 eV", "whole_molecule": {"held_by": "1 hydrogen bond between its N and the face's H", "shortest_distances_Å": {"its N to the face's H": 1.92}, "bader_charge_of_the_bound_molecule_e": 0.04, "binding_energy_eV": {"r²SCAN+rVV10": -0.67, "rev-vdW-DF2": -0.57, "optB88-vdW": -0.78, "HSE06-D3(BJ)": -0.67, "ωB97M-V": -0.66, "spread": "0.21 eV (31%)"}, "vibrations": "calculated", "desorption": {"log10_prefactor_per_second_at_250_C": 17.9, "log10_rate_constant_per_second": {"r²SCAN+rVV10": [11.1, 12.4, "at once"], "rev-vdW-DF2": [12.3, "at once", "at once"], "optB88-vdW": [9.8, 11.4, 12.4], "HSE06-D3(BJ)": [11.1, 12.4, "at once"], "ωB97M-V": [11.3, 12.5, "at once"], "spread": [2.5, null, null]}}}, "fastest_reaction_by_r²SCAN+rVV10_at_250_C": {"equation": "SiMe₃(NMe₂) → SiC₅H₁₅N(H)*, with what it took from the face in brackets", "doubts": ["Some of these results are doubtful; see the notes after them."], "sort": "a reaction in which the face's O–H bond parts", "bader_charge_of_the_gas's_atoms_at_its_end_e": 0.32, "reaction_energy_eV": {"r²SCAN+rVV10": -0.9, "rev-vdW-DF2": -0.78, "optB88-vdW": -1.01, "HSE06-D3(BJ)": -0.86, "ωB97M-V": -0.88, "spread": "0.23 eV (26%)"}, "vibrations": "calculated", "notes_on_the_results": {"doubts": ["No barrier was found on the path to its product. By r²SCAN+rVV10 at 250 °C its product mostly falls back, so its rate rests on the assumed further step, and would be higher if that is quicker."]}}, "log10_rate_of_the_fastest_reaction_per_site_per_second": {"r²SCAN+rVV10": [-4.3, -6.0, -7.2], "rev-vdW-DF2": [-5.7, -7.2, -8.2], "optB88-vdW": [-3.0, -5.0, -6.3], "HSE06-D3(BJ)": [-4.8, -6.4, -7.5], "ωB97M-V": [-4.5, -6.2, -7.4], "spread": [2.7, 2.2, 1.9]}, "other_reactions": [{"equation": "O–H* + SiMe₃(NMe₂) → O–SiMe₃* + HNMe₂", "doubts": ["Some of these results are doubtful; see the notes after them."], "r²SCAN+rVV10": {"top_eV": 0.6, "reaction_energy_with_the_by_product_in_the_gas_eV": -0.62}, "notes_on_the_results": {"doubts": ["Its saddle is very loose, or another motion's."]}}]}}, "inhibitor_layers": {"W(110)": {"form": "a layer of SiC₅H₁₄N from SiMe₃(NMe₂), held by C–W and N–W bonds (SiMe₃(NMe₂) → SiC₅H₁₄N* + ½ H₂)", "molecules_in_the_cell": 3, "molecules_per_nm2": 2.0, "height_Å": 5.4, "bonds_to_the_face": {"Si–W": {"for_each_molecule": 0.3, "mean_Å": 3.18}, "C–W": {"for_each_molecule": 2.3, "mean_Å": 2.36}, "N–W": {"for_each_molecule": 1.0, "mean_Å": 2.4}}, "share_of_the_face_hidden_from_above": 0.84, "widest_opening_from_above_Å": 1.4, "widest_opening_with_one_missing_Å": 7.0, "energy_of_adding_the_first_eV": {"r²SCAN+rVV10": -1.63, "rev-vdW-DF2": -1.39, "optB88-vdW": -1.34, "spread": "0.29 eV (18%)"}, "loss_by_heat": {"equation": "C₅H₁₄NSi* → CH₂* + C₄H₁₂NSi*", "doubts": ["Only the scission of one of each molecule's Si–C bonds was searched. Its other bonds may part far sooner.", "Some of these results are doubtful; see the notes after them."], "vibrations": "calculated and estimated", "log10_rate_of_crossing_its_top_per_molecule_per_second": {"r²SCAN+rVV10": [10.7, 11.0, 11.3], "rev-vdW-DF2": [10.5, 10.9, 11.1], "optB88-vdW": [9.7, 10.2, 10.6], "spread": [1.0, 0.8, 0.7]}, "notes_on_the_results": {"doubts": ["By r²SCAN+rVV10 at 250 °C its product mostly falls back, so its rate of crossing is an upper limit on its decomposing by this path.", "In C₅H₁₄NSi* → CH₂* + C₄H₁₂NSi* nothing was followed to the gas. Its products lie where the path ended, which may be far above their lowest places. So the molecule may decompose nearly as fast as it crosses that top."]}}, "loss_by_H₂O": {"equation": "C₅H₁₄NSi* + H₂O → SiMe₃(NMe₂) + OH*", "doubts": ["Some of these results are doubtful; see the notes after them."], "reaction_energy_with_the_by_product_in_the_gas_eV": {"r²SCAN+rVV10": 0.43, "rev-vdW-DF2": 0.32, "optB88-vdW": 0.3, "spread": "0.13 eV (30%)"}, "the_same_with_the_product_settled_to_a_lower_form_which_the_rates_do_not_use_eV": {"r²SCAN+rVV10": 0.1, "rev-vdW-DF2": 0.02, "optB88-vdW": 0.02, "spread": "0.08 eV (80%)"}, "vibrations": "calculated", "log10_rate_per_molecule_per_second": {"r²SCAN+rVV10": [-1.4, -0.8, -0.4], "rev-vdW-DF2": [-1.6, -1.0, -0.5], "optB88-vdW": [-0.6, -0.1, 0.2], "spread": [1.0, 0.9, 0.7]}, "notes_on_the_results": {"doubts": ["The layer is crowded, in that its weakest molecule gains 0.3 eV less than a lone one in r²SCAN+rVV10. Any one molecule's loss can relieve that, so a fast loss may only thin the layer."]}}}, "GaN": {"no_layer": "No layer was built, since by r²SCAN+rVV10 the whole molecule leaves within a second even at 100 °C, and no reaction that was found would leave a lasting product within an hour at 1 kPa and up to 400 °C."}}, "precursor_on_a_layer_with_one_molecule_missing": {"W(110)": {"note": "These take the layer as given, though r²SCAN+rVV10 doesn't show it to stay at 150 or 250 or 350 °C.", "cell": "1.48 nm², with 126 atoms in the slab and its layer, 2×2 k-points and a cutoff of 510 eV", "not_searched": ["No further reaction was searched, since in the learned potential the precursor reacts freely with the face itself."], "whole_molecule": {"held_by": "bonding of its Hf to the face's W and bonding of its N to the face's W", "shortest_distances_Å": {"its Hf to the face's W": 2.97}, "height_of_its_Hf_above_the_undisturbed_layer's_highest_heavy_atom_Å": -2.2, "bader_charge_of_the_bound_molecule_e": -0.47, "binding_energy_eV": {"r²SCAN+rVV10": -2.35, "rev-vdW-DF2": -1.78, "optB88-vdW": -1.86, "spread": "0.57 eV (24%)"}, "vibrations": "estimated", "desorption": {"log10_prefactor_per_second_at_250_C": 25.2, "log10_rate_constant_per_second": {"r²SCAN+rVV10": [-2.1, 3.1, 6.6], "rev-vdW-DF2": [4.7, 8.7, 11.3], "optB88-vdW": [3.8, 7.9, 10.7], "spread": [6.8, 5.6, 4.7]}}}, "fastest_reaction_by_r²SCAN+rVV10_at_250_C": {"equation": "Hf(NMe₂)₄ → C₈H₂₃HfN₄* + H*, by C–H scission", "doubts": ["Some of these results are doubtful; see the notes after them."], "sort": "scission of one of its C–H bonds", "lengths_at_its_top_Å": {"C–H, parting": 1.37}, "barrier_eV": {"r²SCAN+rVV10": 0.35, "rev-vdW-DF2": 0.31, "optB88-vdW": 0.34, "spread": "0.04 eV (11%)"}, "vibrations": "estimated", "log10_prefactor_per_second_at_250_C": 13.7, "notes_on_the_results": {"doubts": ["Its saddle wasn't followed down to the reactants and the products."]}}, "log10_rate_of_the_fastest_reaction_per_site_per_second": {"r²SCAN+rVV10": [4.1, 4.1, 4.0], "rev-vdW-DF2": [4.1, 4.1, 3.8], "optB88-vdW": [4.1, 4.1, 4.0], "spread": [0.0, 0.0, 0.2]}}}, "comparison": {"about": "These are calculated steps on ideal slabs, and no forecast of whether or where a film grows, even where the methods agree. A rule that we built on such steps called 22 of 50 published cases of selective deposition rightly (44%), where always saying “no selectivity” gets 25. What follows comes from the same states as the rates above. The precursor's uptake is how often an empty site gains it for at least a second. Where the bound molecule stays that long, every collision is assumed to count, less any that a calculated saddle before that state turns back. Otherwise it's the collisions times the chance of its likeliest reaction that leaves its central atom there. It has a range where a product can fall back or carry that atom off, or where the whole molecule, if it ignored its neighbours, would fill most sites but leaves within a second, as the further step that uses that state up takes a second or no time. Where r²SCAN+rVV10 has a by-product leave within that second, its calculated exit is the further step, and gives no range. By our own criterion the inhibitor stays where a lone molecule takes the layer's form within 100 s at 100 Pa, and then can't return to the gas within a second. A form that loses an H to a metal, or an acidic one to a bare metallic nitride's N or a metal's adsorbed O (whose hop to the metal is assumed), stays instead unless it's over 0.2 eV uphill in free energy, with that H adsorbed or gone as H₂ at 0.1 Pa, and always where we lack the H's energy. The layer is then taken to be complete, unless heat removes one of its molecules, or takes one over the top of a scission on a metal (other than a β hydrogen's), within a second, which may only thin it, and the precursor then has no rate. Nor has it where a form that wouldn't last crosses such a top, or loses one of two fragments other than H, sooner than it returns to the gas. Otherwise, where no form stays the surface is taken to be clean, though a few molecules may still break there, and where only another form does, whose layer wasn't calculated, the precursor has no rate. A layer is full by our own cut-off on what a further molecule gains, and a missing molecule's site is as it was before the inhibitor came. Further bonds, cross-links and reactions of a molecule's leftover ligands are left out, and only a few sorts of loss were searched. A form that has given off a by-product is assumed not to return, though on a hydroxylated oxide it might, by taking a neighbouring OH's proton.", "the_inhibitor's_fate": {"W(110)": {"note": "These leave out a possible way of decomposing, which wasn't searched.", "r²SCAN+rVV10": ["thins or decomposes", "thins or decomposes", "thins or decomposes"], "rev-vdW-DF2": ["thins or decomposes", "thins or decomposes", "thins or decomposes"], "optB88-vdW": ["thins or decomposes", "thins or decomposes", "thins or decomposes"]}, "GaN": {"r²SCAN+rVV10": ["reacts too slowly to stay", "reacts too slowly to stay", "reacts too slowly to stay"], "rev-vdW-DF2": ["reacts too slowly to stay", "reacts too slowly to stay", "reacts too slowly to stay"], "optB88-vdW": ["reacts too slowly to stay", "reacts too slowly to stay", "reacts too slowly to stay"], "HSE06-D3(BJ)": ["reacts too slowly to stay", "reacts too slowly to stay", "reacts too slowly to stay"], "ωB97M-V": ["reacts too slowly to stay", "reacts too slowly to stay", "reacts too slowly to stay"]}}, "log10_of_the_precursor's_uptake_on_W(110)_over_that_on_GaN": {"without the inhibitor": {"r²SCAN+rVV10": [0.9, 2.6, 3.8], "rev-vdW-DF2": [4.6, 5.6, 6.3], "optB88-vdW": [0.5, 2.2, 3.5], "spread": [4.1, 3.4, 2.8]}}, "at_250_C": {"the inhibitor": "By r²SCAN+rVV10, on W(110) the inhibitor thins or decomposes, and on GaN it reacts too slowly to stay. On W(110) heat breaks up a better-held molecule of the layer in very roughly 10^-11 s (C₅H₁₄NSi* → CH₂* + C₄H₁₂NSi*, -0.3 eV), though its fragments may rejoin. What that leaves can differ from the calculated gap. On W(110) H₂O removes a better-held molecule of the layer in about 10^1 s (C₅H₁₄NSi* + H₂O → SiMe₃(NMe₂) + OH*, +0.4 eV), which may only thin it, as it's crowded. What that leaves can differ from the calculated gap.", "without the inhibitor": "By r²SCAN+rVV10, on W(110) the precursor binds by 4.0 eV and stays, and is assumed to be taken up at every collision, which is an upper limit, as any barrier on its way in is left out. On GaN the precursor is taken up by reacting (O–H* + Hf(NMe₂)₄ → O–Hf(NMe₂)₃* + HNMe₂, with further changes of bonds), at about 10^2 s⁻¹. On GaN that reaction may have an easier way than the one that is given, so the rate may be too low. On GaN a reaction whose path wasn't found could be faster. Its calculated uptake is at least tenfold faster on W(110) by all 3 methods. It's over 1 s⁻¹ on both by r²SCAN+rVV10 and optB88-vdW."}}, "run_times": {"about": "Measured hours of all the calculations that this pair draws on, most of which other records share. A card is a GPU.", "programs": ["dft", "dft", "PET-MAD-S 1.6.0", "dft-python", "simple-dftd3 1.7"], "r²SCAN+rVV10": {"core_hours": 1887.08}, "rev-vdW-DF2": {"core_hours": 125.36}, "optB88-vdW": {"core_hours": 125.24}, "HSE06-D3(BJ)": {"core_hours": 200.07, "card_hours": 0.01}, "ωB97M-V": {"core_hours": 296.7, "card_hours": 0.01}, "searches, and other runs": {"core_hours": 427.99, "card_hours": 0.2}}}